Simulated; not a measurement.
{"formula": "Ba2MgB6O12", "space_group": "R-3", "property": "point defect", "of": {"defect": "interstitial H"}, "method": {"name": "r²SCAN supercell at one k-point, searched from several starting structures in PBEsol, corrected for its size, and set against HSE06's band edges", "program": "VASP 6.6.1, with our DFT code for the band edges and the permittivity, and pydefect 0.10.1 for the correction"}, "notes": ["Charges from +1 to −1 were calculated, in a supercell of 84 atoms whose images lie 9.9 Å apart. There, at one mean-value k-point, away from Γ, VASP relaxed eleven defect structures with PBEsol, and then, with r²SCAN, the best at each charge that the defect held. A relaxation stops, often at its first step in the second functional, once it is predicted to gain under 4 meV more in the first or 8 meV in the second, and that gain is counted. One that runs out of steps may have up to 50 meV left. The size correction (after Kumagai and Oba) uses a static permittivity of 6.5 to 7.8 by axis.", "Only its likeliest places were calculated, so a lower one may have been missed. Only the nearest neighbours are listed, so longer bonds may be left out.", "The remaining notes are on the crystal's structure and ground state.", "The gap in r²SCAN is typically 20 to 30% too narrow, by our tests."], "caution": "Some of these results are doubtful; see the notes after them.", "values": {"stable_charges": null, "transition_levels": null, "formation_energy_with_fermi_level_at_valence_band_top_eV": null, "formation_energy_with_fermi_level_in_mid_gap_eV": null}, "structure": {"cell": {"a": 7.079, "c": 16.611}, "sites": [["Ba", "6c", 0, 0, 0.2114], ["Mg", "3a", 0, 0, 0], ["B", "18f", 0.0563, 0.2245, 0.5885], ["O", "18f", 0.005, 0.7674, 0.0794], ["O", "18f", 0.0534, 0.2153, 0.4113]], "relaxed_in": "r²SCAN", "starting_structure": "a measured one from the Crystallography Open Database"}, "ground_state": {"method": "r²SCAN", "program": "our DFT code", "energy_above_hull_meV_per_atom": 0, "magnetic_order": "none"}, "notes_on_the_results": {"notes": ["The band edges are HSE06's, by our DFT code, 7.2 eV apart. Aligned by the mean electrostatic potential, HSE06's valence-band top lies 0.86 eV below r²SCAN's, and its conduction-band bottom 0.26 eV above r²SCAN's, whose gap is 6.08 eV with the supercell's settings. Unless it is said below, a deep level stays put while those edges move, so its depth changes by that edge's shift.", "The defect's levels aren't settled, since at a charge of +1 a run didn't finish or didn't settle.", "The study goes on without counting those runs of the defect, so none of the numbers below is settled. As the Fermi level rises through the gap, the defect's charge goes from +1 to −1. (+1/−1) lies 3.97 eV above the valence-band top and 3.22 eV below the conduction-band bottom. It takes more than one electron at once (negative U), and there the charge 0 lies 1.19 eV higher. A missing state could only deepen the acceptor level.", "At a charge of +1, it has 1 O at 0.98 Å. At a charge of −1, it has 1 B at 1.26 Å, and one O atom has moved 0.7 Å away from it.", "Formation energy, not settled: 1.75 eV with the Fermi level in mid-gap (−1.85 eV at the valence-band top and −1.10 eV at the conduction-band bottom), under the conditions of growth that favour the defect most, with a chemical potential, counted from the element at 0 K, of −0.71 eV for H, in equilibrium with H₂ gas at 1000 K and 1 bar. Steam and other gaseous compounds are counted only as solids at 0 K, so in a crystal that hydrogen reduces easily the true energy is higher. Where the energy is below zero, the defect would form until it had moved the Fermi level. From H₂ gas at 1000 K and 1 bar, whatever else that would form, H⁺ costs −1.85 eV with the Fermi level at the valence-band top.", "At a charge of +1 at least one starting structure didn't settle, or rearranged the whole cell, and is left out."], "on_the_method": {"known_error": "This sort of defect wasn't checked systematically, but donors' levels deeper than 0.1 eV were 0.4 eV from measured ones on average, and anion vacancies' 0.6 eV; formation energies were 0.5 eV off for Schottky and Frenkel pairs, nearly all in halides, and a like calculation of neutral oxygen vacancies was 0.8 eV off."}}, "run_times": {"this_property": ["Our DFT code, r²SCAN single point (21 atoms, 50 k-points): 8 s on 4 vCPUs (AMD EPYC).", "Our DFT code, HSE06 single point with band energies (21 atoms, 3×3×3 k-mesh, bands at 2 k-points): 46 s on 16 vCPUs (AMD EPYC).", "Our DFT code, r²SCAN single point with band energies (21 atoms, 80 k-points, bands at 4 k-points): 15 s on 4 vCPUs (AMD EPYC).", "Our DFT code, r²SCAN DFPT Γ-point phonons, permittivity and Born charges with their ground state (21 atoms, 50 k-points, further k-points of its own for the field's response): 28 s on 16 vCPUs (AMD EPYC).", "pydefect, finite-size charge corrections, 11 runs: 2 to 3 s each on 4 vCPUs (AMD EPYC), summing to 29 s.", "Its runs, timed or not, include those on the perfect crystal, and any on an element, but not those behind its hull of competing phases."]}}